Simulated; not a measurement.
{"formula": "CaLaMgNbO6", "space_group": "Cm", "property": "large polarons", "method": {"name": "r²SCAN, by Fröhlich's model and Feynman's solution of it, from the band masses, the Born charges and the vibrations at Γ", "program": "dft", "known_error": "In our tests on six simple semiconductors and halides, the electrons' coupling lay within 20% of the value that follows from measurements in five (listed by Devreese, arXiv:cond-mat/0004497) and was half of it in CuCl (whose measured phonon we took from memory), and holes, edges of d or f bands and compounds of Pb, Bi or Po weren't tested."}, "notes": ["Masses are in electron masses, at the polar phonons' energy from each band edge, and α is the Fröhlich coupling. The model leaves out short-range forces, which can trap a carrier whatever its α.", "Here k is in the reciprocal vectors of the cell that is given.", "The remaining notes are on the crystal's structure and ground state.", "In a wide-gap oxide of Ti, V, Nb, Ta, Mo or W, the gap in r²SCAN is typically 0 to 15% below the measured edge of absorption, by our tests."], "values": {"electron_frohlich_coupling": null, "electron_polaron_binding_meV": null, "electron_polaron_mass_m_e": null, "hole_frohlich_coupling": null, "hole_polaron_binding_meV": null, "hole_polaron_mass_m_e": null, "mean_longitudinal_polar_phonon_meV": 66}, "structure": {"cell": {"a": 9.667, "b": 5.579, "c": 5.591, "beta": 125.25}, "sites": [["Ca", "2a", 0, 0, 0], ["La", "2a", 0.4983, 0, 0.4675], ["Mg", "2a", 0.7498, 0, 0.2305], ["Nb", "2a", 0.248, 0, 0.7293], ["O", "2a", 0.0082, 0, 0.5885], ["O", "2a", 0.4931, 0, 0.8812], ["O", "4b", 0.1979, 0.2443, 0.4315], ["O", "4b", 0.3032, 0.2488, 0.0255]], "relaxed_in": "r²SCAN", "starting_structure": "a calculated one from the Alexandria database"}, "ground_state": {"method": "r²SCAN", "program": "dft", "energy_above_hull_meV_per_atom": 6, "magnetic_order": "none"}, "notes_on_the_results": {"notes": ["ε∞ is 4.36 and ε₀ is 35.9, and 1/ε∞ − 1/ε₀, as a mean over directions, is 0.199. The longitudinal polar modes that screen most lie between 30 and 91 meV. One mean stands for them only roughly.", "Electrons, at Γ: the conductivity mass is 1.9, and α uses ⟨√m⟩² = 2.6. Summed over the polar modes, α is 4.61, and with a mean phonon of 67 meV the length √(ħ/2mω) is 4.7 Å. The polaron is bound by 332 meV, and its mass is 19. With the band's anisotropy, the coupling is taken to add to the polaron's mass as α = 6.57 would in a round band. By direction and band, the masses run from about 0.85 to 17 or more, so one mass stands for them only roughly. The polaron's mass is unsure, since at so strong a coupling it rises steeply with any error in α, and the carrier may trap itself. None of these numbers for the electrons counts as a value, since in r²SCAN another valley at the zone-boundary point k = (1, 0, 0), or a flat stretch of the band, lies within 0.05 eV of their edge, and the model leaves that out.", "Holes, at the zone-boundary point k = (0, 0, 0.5): the conductivity mass is 2.7, and α uses ⟨√m⟩² = 3.1. Summed over the polar modes, α is 5.12, and with a mean phonon of 67 meV the length √(ħ/2mω) is 4.3 Å. The polaron is bound by 371 meV, and its mass is 18. With the band's anisotropy, the coupling is taken to add to the polaron's mass as α = 6.01 would in a round band. By direction and band, the masses run from about 1.7 to 8.9 or more, so one mass stands for them only roughly. The polaron's mass is unsure, since at so strong a coupling it rises steeply with any error in α, and the carrier may trap itself. None of these numbers for the holes counts as a value, since in r²SCAN another valley at the zone-boundary point k = (1, 0, 0), or a flat stretch of the band, lies within 0.05 eV of their edge, and the model leaves that out."]}, "run_times": {"this_property": ["r²SCAN DFPT Γ-point phonons, permittivity and Born charges with their ground state (10 atoms, 4×4×4 k-mesh, further k-points of its own for the field's response): 22 s on 16 vCPUs (Intel Xeon).", "r²SCAN DFPT Γ-point phonons with their ground state (10 atoms, 300 k-points): 31 s on 16 vCPUs (AMD EPYC).", "r²SCAN single point with band energies, 8 runs (10 atoms, 4×4×4 k-mesh): from 11 s (bands at 16 k-points) to 32 s (bands at 105 k-points) on 4 vCPUs (Intel Xeon), summing to 2.4 min.", "Together these used 24 vCPU-minutes."]}}